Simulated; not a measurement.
{"formula": "Li3Y2ScS6", "space_group": "C2/m", "property": "spin–orbit splittings at the band edges", "method": {"name": "r²SCAN with spin–orbit coupling", "program": "dft", "known_error": "In our tests on 11 semiconductors with no atom heavier than tellurium, r²SCAN's split-off energies were typically 5% under the measured ones (in Carrier and Wei, arXiv:cond-mat/0403409), while its gaps are usually too narrow, and its spin splittings have had only one test against measurement (Sakano et al., arXiv:1205.3005)."}, "notes": ["The bands, and so the gap, were made self-consistent with spin–orbit coupling, with no atom moved.", "The crystal has an inversion, which with time reversal keeps every level twofold, so no band's spins are split.", "Coordinates of k are in the reciprocal axes of the conventional cell.", "The remaining notes are on the crystal's structure and ground state.", "The gap in r²SCAN is typically 20 to 30% too narrow, by our tests."], "structure": {"cell": {"a": 6.65, "b": 11.531, "c": 6.524, "beta": 109.69}, "sites": [["Li", "2a", 0, 0, 0], ["Li", "4g", 0, 0.3405, 0], ["Y", "4h", 0, 0.1672, 0.5], ["Sc", "2d", 0, 0.5, 0.5], ["S", "4i", 0.2602, 0, 0.7444], ["S", "8j", 0.2418, 0.3399, 0.7467]], "relaxed_in": "r²SCAN", "starting_structure": "a calculated one from the Alexandria database"}, "values": {"r²SCAN_gap_without_the_coupling_eV": 2.2, "r²SCAN_gap_with_the_coupling_eV": 2.2, "valence_top_at": "near k = (0.13, 0.12, −0.04)", "conduction_bottom_at": "zone-boundary point k = (0, 1, 0)", "valence_spin_splitting_meV": 0, "valence_spin_splitting_coefficient_α_eV_Å": 0, "conduction_spin_splitting_meV": 0, "conduction_spin_splitting_coefficient_α_eV_Å": 0}, "ground_state": {"method": "r²SCAN", "program": "dft", "energy_above_hull_meV_per_atom": 7, "magnetic_order": "none"}, "notes_on_the_results": {"notes": ["Without the coupling, neither edge is a threefold level that lies clear of the other bands, so no split-off energy is given."]}, "run_times": {"this_property": ["r²SCAN+SOC single point with band energies (12 atoms, 36 k-points, with a search for the band edges over many further k-points): 13 s on 16 vCPUs (AMD EPYC)."]}}